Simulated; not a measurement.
{"formula": "Sc12MgIn3", "space_group": "P4/mmm", "property": "plasma frequency and Fermi velocity", "method": {"name": "r²SCAN", "program": "The DFT code and BoltzTraP2 26.3.1", "known_error": "In our tests on 28 metals, its plasma frequencies missed the measured ones by 13% in the median and were mostly too high, most of all in the magnets Fe and FeSn, at 1.7 and 2.6 times the measured."}, "notes": ["BoltzTraP2 interpolated the bands from 924 irreducible k-points. The sums over the Fermi surface are at 300 K, without spin–orbit coupling. The plasma frequency is Drude's, unscreened. All electrons are taken to have one mean free path λ, which isn't calculated. Correlations that make electrons heavier are left out.", "These are the figures of the magnetic order that is given, and can change much with that order.", "The remaining notes are on the crystal's structure and ground state.", "r²SCAN can give a metal moments that are too large, or that the real one lacks, and can choose the wrong order."], "caution": "The crystal's structure or ground state is in some doubt; see the notes after the results.", "structure": {"cell": {"a": 4.533, "c": 18.274}, "sites": [["Sc", "1a", 0, 0, 0], ["Sc", "1b", 0, 0, 0.5], ["Sc", "2g", 0, 0, 0.2532], ["Sc", "4i", 0, 0.5, 0.1293], ["Sc", "4i", 0, 0.5, 0.3765], ["Mg", "1c", 0.5, 0.5, 0], ["In", "1d", 0.5, 0.5, 0.5], ["In", "2h", 0.5, 0.5, 0.2524]], "relaxed_in": "r²SCAN", "starting_structure": "a calculated one from the Alexandria database"}, "values": {"plasma_frequency_eV": 2.48, "rms_fermi_velocity_1e5_m_per_s": 2.76, "resistivity_times_mean_free_path_1e-16_ohm_m2": 24.2, "lowest_plasma_frequency_eV": 2.14, "highest_plasma_frequency_eV": 2.63, "resistivity_times_mean_free_path_along_best_axis_1e-16_ohm_m2": 21.5, "resistivity_times_mean_free_path_along_worst_axis_1e-16_ohm_m2": 32.1, "spin_polarisation_of_current_percent": 28}, "ground_state": {"method": "r²SCAN", "program": "dft", "energy_above_hull_meV_per_atom": 29, "magnetic_order": "ferromagnetic", "kind_of_order_is_decided_in_this_method": false}, "notes_on_the_results": {"notes": ["The plasma frequency is 2.63 eV in the ab plane and 2.14 along c, with a root mean square of 2.48.", "The resistivity times λ is 21.5 × 10⁻¹⁶ Ω m² in the ab plane and 32.1 along c, with a harmonic mean of 24.2.", "The mean plasma frequency is 1.98 eV for the majority spin and 1.48 eV for the minority spin, which add in squares. In these sums the two spins have 0.59 and 0.14 states per eV and atom, with root-mean-square velocities of 2.45 and 3.81 × 10⁵ m/s. With one relaxation time, the current's spin polarisation is 28%, in favour of the majority spin.", "The remaining notes are on the crystal's structure and ground state.", "The magnetic order is undecided, since the lowest states are too close to rank with confidence."]}, "run_times": {"this_property": ["r²SCAN single point with band energies, 10 runs (16 atoms, 576 k-points, spin-polarised): from 46 s (bands at 33 k-points) to 1.9 min (bands at 462 k-points) on 16 vCPUs (AMD EPYC), summing to 14 min.", "BoltzTraP2, band interpolation and Boltzmann transport, 5 runs (16 atoms): from 5 s (28 bands, 33 irreducible k-points) to 19 s (28 bands, 924 irreducible k-points) on 4 vCPUs (AMD EPYC), summing to 43 s.", "Together these used 3.7 vCPU-hours."]}}